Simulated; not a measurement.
{"material": "Al₃Sc(111) on LiYF₄(101) (scheelite structure)", "family": "metal films on oxides and halides", "design": {"metal": "Al3Sc(111)", "substrate": "LiYF4(101)"}, "interface": "Al₃Sc(111) on LiYF₄(101) (scheelite structure)", "metal_structure": "L1₂", "model": "A clean film on a clean face, at 0 K. It is strained to a common cell with at least six of its atoms to a layer, and never to a smaller one or a multiple of that, even where the two lattices match, so it usually meets the face at many different sites. The work of adhesion is the work to part them, or twice the metal's surface energy if that is less. The contact angle follows from it by the Young–Dupré equation.", "method": "r²SCAN+rVV10 with PAW at 450 eV, in the DFT code. The learned potential PET-MAD searched for the face's reconstruction and the film's placing, and DFT relaxed the lowest that it found, with the ceramic's lower half held and the film's outer layers rigid. There is no dipole correction. Each material's crystal and surface energy, and an insulator's band edges, were calculated once beforehand, and aren't among this design's timed runs.", "check_against_measurements": {"summary": "The work of adhesion was compared with published wetting, mostly read at second hand (Harding 1970, Ogino 1973, Li 1992, Gladkikh 2015, and others). Nearly all is of liquid drops, whose works were divided by 0.78, the median ratio of the liquids' measured tensions to the calculated surface energies. On 46 pairs, changes were 0.73 J/m² off, against 0.84 for predicting none, but changes of substrate alone were no better than predicting none, and Fe, Co and Ni on silica came out about 1 J/m² too low. So the least change is supported only for a change of metal. A single contact angle, fitted to all pairs, does better, at 0.60. Pairs that reacted in the laboratory were left out, though some are allowed here, such as Ti on MgO. The angle was not scored, and the height and the barrier are unchecked. Three pairs that were found later, on Y₂O₃ and BaTiO₃, were missed by 0.4 to 0.6 J/m², and leave those figures nearly as they are. Only 16 of the listed crystals were compared, so the rest are unchecked, as are films of Sb, Bi and compounds.", "properties": {"work of adhesion": {"bar": "missed, with an error in a change of 0.73 J/m² where at most 0.45 was allowed, and 73% of signs right where 80% were needed", "least_change_taken_as_resolved": "0.8 J/m²"}}, "failed": {"a work of adhesion's change between two substrates": "an error in a change of 0.68 J/m², against a bar of 0.45 and 0.60 for predicting no change"}}, "known_limit": "The work to part is the strained film's, while the metal's surface energy is the unstrained one. The contact angle, the cap on the work of adhesion and any interface energy therefore mix the two, and may be biased where the strain changes the film's area by over 5%, as it does in this cell. The size of that bias wasn't calculated.", "warnings": ["The film is perfectly ordered, and none of its elements is let gather at a face. Its contact angle is only formal."], "work_of_adhesion_J_per_m2": 0.55, "work_to_part_J_per_m2": 0.55, "work_to_part_before_sides_relax_J_per_m2": 1.01, "work_to_part_by_PET_MAD_J_per_m2": 0.5, "given_back_as_sides_relax_J_per_m2": {"film": 0.07, "ceramic": 0.4}, "contact_angle_degrees": 129, "metal_surface_energy_J_per_m2": 1.5, "ceramic_surface_energy_mean_of_both_faces_J_per_m2": 0.81, "first_layer_above_highest_ceramic_atom_angstrom": 1.94, "first_layer_to_nearest_ceramic_atom": {"Al–F": {"least_angstrom": 1.9, "mean_angstrom": 3.08, "film_atoms": 12, "film_atoms_near_the_least": 2, "near_means_within_angstrom": 0.35}, "Al–Li": {"least_angstrom": 2.91, "mean_angstrom": 3.34, "film_atoms": 12, "film_atoms_near_the_least": 6, "near_means_within_angstrom": 0.35}, "Al–Y": {"least_angstrom": 3.52, "mean_angstrom": 4.07, "film_atoms": 12, "film_atoms_near_the_least": 5, "near_means_within_angstrom": 0.35}, "Sc–F": {"least_angstrom": 2.02, "mean_angstrom": 2.48, "film_atoms": 4, "film_atoms_near_the_least": 2, "near_means_within_angstrom": 0.35}, "Sc–Li": {"least_angstrom": 2.96, "mean_angstrom": 3.48, "film_atoms": 4, "film_atoms_near_the_least": 2, "near_means_within_angstrom": 0.35}, "Sc–Y": {"least_angstrom": 3.74, "mean_angstrom": 3.95, "film_atoms": 4, "film_atoms_near_the_least": 3, "near_means_within_angstrom": 0.35}}, "in_the_top_angstrom_of_a_cell_of_the_bare_face": "2 F and 1 Li", "area_angstrom2": 121.8, "film_principal_strains": [0.028, 0.0277], "angle_as_laid_between_film_shortest_in_plane_bond_and_face_shortest_repeat_degrees": 30.0, "k_mesh": [3, 2, 1], "electron_barrier_with_HSE06_edges_eV": 3.28, "ceramic_HSE06_gap_on_its_mesh_eV": 10.41, "barrier_range_over_the_middle_atoms_eV": 0.74, "barrier_definition": "The bulk's HSE06 conduction edge, lined up on the electrostatic potential at the slab's middle atoms, less the slab's r²SCAN+rVV10 Fermi level. The range is the span of those atoms' line-ups. That span is between single sites of a thin, relaxed slab, and isn't the mean's error. In 173 test designs the innermost atoms alone moved the mean by at most about 0.25 eV.", "bulk_HSE06_and_r2SCAN_edges_seconds_on_16_CPUs": 134, "crystals": ["LiYF₄ is indexed in I41/a, with a = 5.135 Å, c = 10.692 Å, as DFT relaxed it. It started from the Crystallography Open Database's entry 2001129, which PET-MAD relaxed first.", "Al₃Sc is indexed in Pm-3m, with a = 4.079 Å, as DFT relaxed it. It started from the Materials Project's entry mp-2121, which PET-MAD relaxed first."], "structure_relaxed_by_PET_MAD": {"cell_angstrom": [[-4.08, -9.424, 0.0], [10.885, -4.712, 0.0], [0.0, 0.0, 28.863]], "elements": ["F", "F", "F", "F", "Li", "Li", "Li", "Li", "F", "F", "F", "F", "F", "F", "F", "F", "F", "F", "F", "F", "Y", "Y", "Y", "Y", "Y", "Y", "Y", "Y", "F", "F", "F", "F", "F", "F", "F", "F", "F", "F", "F", "F", "Li", "Li", "Li", "Li", "F", "F", "F", "F", "F", "F", "F", "F", "Li", "Li", "Li", "Li", "F", "F", "F", "F", "F", "F", "F", "F", "F", "F", "F", "F", "Y", "Y", "Y", "Y", "Y", "Y", "Y", "Y", "F", "F", "F", "F", "F", "F", "F", "F", "F", "F", "F", "F", "Li", "Li", "Li", "Li", "F", "F", "F", "F", "Al", "Al", "Al", "Al", "Al", "Al", "Al", "Al", "Al", "Al", "Al", "Al", "Sc", "Sc", "Sc", "Sc", "Al", "Al", "Al", "Al", "Al", "Al", "Al", "Al", "Al", "Al", "Al", "Al", "Sc", "Sc", "Sc", "Sc", "Al", "Al", "Al", "Al", "Al", "Al", "Al", "Al", "Al", "Al", "Al", "Al", "Sc", "Sc", "Sc", "Sc", "Al", "Al", "Al", "Al", "Al", "Al", "Al", "Al", "Al", "Al", "Al", "Al", "Sc", "Sc", "Sc", "Sc"], "positions_angstrom": [[3.481, -6.007, 5.5], [1.441, -10.719, 5.5], [9.943, -6.007, 5.5], [7.903, -10.719, 5.5], [-1.478, -5.251, 6.134], [0.562, -0.539, 6.134], [4.984, -5.251, 6.134], [2.945, -9.963, 6.134], [-0.517, -9.103, 6.428], [1.523, -4.391, 6.428], [5.945, -9.103, 6.428], [7.985, -4.391, 6.428], [-0.199, -6.447, 6.702], [1.841, -1.735, 6.702], [6.264, -6.447, 6.702], [4.224, -11.159, 6.702], [-3.145, -8.333, 6.956], [-1.105, -3.621, 6.956], [3.317, -8.333, 6.956], [5.357, -3.621, 6.956], [2.048, -6.42, 7.017], [0.008, -11.132, 7.017], [8.51, -6.42, 7.017], [6.47, -11.132, 7.017], [-1.197, -7.904, 8.127], [0.843, -3.192, 8.127], [5.265, -7.904, 8.127], [7.305, -3.192, 8.127], [-2.496, -6.012, 8.118], [-0.456, -1.301, 8.118], [3.966, -6.012, 8.118], [1.927, -10.724, 8.118], [1.074, -7.932, 8.408], [3.114, -3.22, 8.408], [7.536, -7.932, 8.408], [5.497, -12.644, 8.408], [1.379, -5.257, 8.845], [-0.661, -9.969, 8.845], [7.841, -5.257, 8.845], [5.801, -9.969, 8.845], [2.04, -9.275, 9.305], [4.08, -4.564, 9.305], [8.502, -9.275, 9.305], [10.542, -4.564, 9.305], [-2.802, -8.414, 9.685], [-0.762, -3.702, 9.685], [3.661, -8.414, 9.685], [5.701, -3.702, 9.685], [-0.798, -6.765, 10.122], [1.308, -2.167, 10.106], [5.696, -6.997, 10.231], [3.654, -11.544, 10.156], [0.895, -6.062, 10.432], [2.937, -1.318, 10.449], [7.302, -6.003, 10.442], [5.32, -10.738, 10.447], [3.614, -5.366, 11.114], [1.569, -9.992, 11.024], [10.065, -5.317, 10.947], [7.769, -10.006, 10.839], [1.737, -7.336, 11.552], [3.872, -2.696, 11.369], [8.306, -7.247, 11.411], [6.134, -12.104, 11.369], [-1.029, -9.218, 11.533], [1.117, -4.632, 11.741], [5.254, -9.42, 11.986], [7.509, -4.532, 11.642], [-2.428, -7.34, 11.591], [-0.271, -2.694, 11.579], [3.992, -7.458, 11.695], [2.064, -12.11, 11.638], [0.698, -8.939, 12.879], [2.996, -4.068, 12.899], [7.362, -8.782, 12.683], [9.389, -4.188, 12.781], [-0.601, -7.092, 12.928], [1.631, -2.343, 12.824], [5.86, -7.098, 12.94], [3.877, -11.848, 13.139], [-3.359, -8.791, 12.966], [-1.279, -4.404, 12.582], [2.983, -8.862, 13.147], [5.236, -4.226, 13.013], [3.387, -6.091, 13.763], [1.178, -10.994, 13.373], [10.166, -6.172, 13.361], [7.592, -10.836, 13.302], [0.022, -5.456, 13.212], [-2.781, -10.287, 13.815], [6.159, -5.542, 13.903], [4.248, -10.113, 13.596], [-1.086, -9.541, 14.181], [1.162, -4.653, 14.384], [8.282, -7.869, 14.4], [7.968, -5.086, 14.355], [7.824, -21.812, 16.31], [7.061, -15.871, 16.383], [13.141, -24.183, 16.255], [12.499, -18.182, 16.396], [5.176, -20.593, 16.331], [15.292, -19.419, 16.191], [10.516, -23.054, 16.333], [9.95, -17.111, 16.293], [7.418, -18.873, 16.201], [6.711, -13.039, 16.24], [12.77, -21.349, 16.418], [12.268, -15.372, 16.342], [9.559, -14.152, 16.235], [4.668, -17.686, 16.336], [14.943, -16.518, 16.369], [10.21, -20.059, 16.085], [10.53, -15.561, 18.622], [5.752, -19.086, 18.665], [15.994, -17.899, 18.645], [11.173, -21.404, 18.638], [7.793, -14.36, 18.622], [13.882, -22.612, 18.665], [13.228, -16.711, 18.675], [8.487, -20.258, 18.57], [10.202, -12.568, 18.615], [5.436, -16.116, 18.652], [15.63, -14.911, 18.641], [10.86, -18.487, 18.604], [8.132, -17.327, 18.654], [7.455, -11.41, 18.643], [13.618, -19.664, 18.644], [12.894, -13.779, 18.728], [8.474, -12.787, 21.008], [14.598, -21.033, 21.008], [13.917, -15.143, 21.008], [9.156, -18.677, 21.008], [11.196, -13.965, 21.008], [6.434, -17.499, 21.008], [16.638, -16.321, 21.008], [11.877, -19.855, 21.008], [8.815, -15.732, 21.008], [4.054, -19.266, 21.008], [14.257, -18.088, 21.008], [9.496, -21.622, 21.008], [6.775, -20.444, 21.008], [6.094, -14.554, 21.008], [12.218, -22.8, 21.008], [11.536, -16.91, 21.008], [7.796, -21.818, 23.363], [7.114, -15.928, 23.363], [13.238, -24.174, 23.363], [12.557, -18.284, 23.363], [5.075, -20.64, 23.363], [15.278, -19.462, 23.363], [10.517, -22.996, 23.363], [9.836, -17.106, 23.363], [7.455, -18.873, 23.363], [6.774, -12.984, 23.363], [12.898, -21.229, 23.363], [12.216, -15.34, 23.363], [9.495, -14.162, 23.363], [4.734, -17.695, 23.363], [14.937, -16.517, 23.363], [10.176, -20.051, 23.363]]}, "structure_relaxed_by_DFT": {"cell_angstrom": [[-4.08, -9.424, 0.0], [10.885, -4.712, 0.0], [0.0, 0.0, 28.863]], "elements": ["F", "F", "F", "F", "Li", "Li", "Li", "Li", "F", "F", "F", "F", "F", "F", "F", "F", "F", "F", "F", "F", "Y", "Y", "Y", "Y", "Y", "Y", "Y", "Y", "F", "F", "F", "F", "F", "F", "F", "F", "F", "F", "F", "F", "Li", "Li", "Li", "Li", "F", "F", "F", "F", "F", "F", "F", "F", "Li", "Li", "Li", "Li", "F", "F", "F", "F", "F", "F", "F", "F", "F", "F", "F", "F", "Y", "Y", "Y", "Y", "Y", "Y", "Y", "Y", "F", "F", "F", "F", "F", "F", "F", "F", "F", "F", "F", "F", "Li", "Li", "Li", "Li", "F", "F", "F", "F", "Al", "Al", "Al", "Al", "Al", "Al", "Al", "Al", "Al", "Al", "Al", "Al", "Sc", "Sc", "Sc", "Sc", "Al", "Al", "Al", "Al", "Al", "Al", "Al", "Al", "Al", "Al", "Al", "Al", "Sc", "Sc", "Sc", "Sc", "Al", "Al", "Al", "Al", "Al", "Al", "Al", "Al", "Al", "Al", "Al", "Al", "Sc", "Sc", "Sc", "Sc", "Al", "Al", "Al", "Al", "Al", "Al", "Al", "Al", "Al", "Al", "Al", "Al", "Sc", "Sc", "Sc", "Sc"], "positions_angstrom": [[3.481, -6.007, 5.5], [1.441, -10.719, 5.5], [9.943, -6.007, 5.5], [7.903, -10.719, 5.5], [-1.478, -5.251, 6.134], [0.562, -0.539, 6.134], [4.984, -5.251, 6.134], [2.945, -9.963, 6.134], [-0.517, -9.103, 6.428], [1.523, -4.391, 6.428], [5.945, -9.103, 6.428], [7.985, -4.391, 6.428], [-0.199, -6.447, 6.702], [1.841, -1.735, 6.702], [6.264, -6.447, 6.702], [4.224, -11.159, 6.702], [-3.145, -8.333, 6.956], [-1.105, -3.621, 6.956], [3.317, -8.333, 6.956], [5.357, -3.621, 6.956], [2.048, -6.42, 7.017], [0.008, -11.132, 7.017], [8.51, -6.42, 7.017], [6.47, -11.132, 7.017], [-1.197, -7.904, 8.127], [0.843, -3.192, 8.127], [5.265, -7.904, 8.127], [7.305, -3.192, 8.127], [-2.496, -6.012, 8.118], [-0.456, -1.301, 8.118], [3.966, -6.012, 8.118], [1.927, -10.724, 8.118], [1.074, -7.932, 8.408], [3.114, -3.22, 8.408], [7.536, -7.932, 8.408], [5.497, -12.644, 8.408], [1.379, -5.257, 8.845], [-0.661, -9.969, 8.845], [7.841, -5.257, 8.845], [5.801, -9.969, 8.845], [2.04, -9.275, 9.305], [4.08, -4.564, 9.305], [8.502, -9.275, 9.305], [10.542, -4.564, 9.305], [-2.802, -8.414, 9.685], [-0.762, -3.702, 9.685], [3.661, -8.414, 9.685], [5.701, -3.702, 9.685], [-0.797, -6.753, 10.07], [1.294, -2.158, 10.063], [5.688, -6.985, 10.187], [3.653, -11.536, 10.103], [0.896, -6.04, 10.476], [2.93, -1.321, 10.477], [7.305, -6.013, 10.464], [5.318, -10.712, 10.482], [3.594, -5.372, 11.067], [1.56, -10.006, 10.987], [10.045, -5.348, 10.906], [7.732, -10.01, 10.805], [1.737, -7.346, 11.528], [3.869, -2.721, 11.311], [8.304, -7.263, 11.407], [6.136, -12.116, 11.322], [-1.005, -9.196, 11.497], [1.124, -4.609, 11.73], [5.265, -9.401, 11.973], [7.52, -4.526, 11.598], [-2.414, -7.326, 11.58], [-0.262, -2.703, 11.587], [3.989, -7.433, 11.719], [2.063, -12.101, 11.625], [0.7, -8.935, 12.888], [3.003, -4.044, 12.901], [7.374, -8.797, 12.696], [9.395, -4.184, 12.754], [-0.588, -7.091, 12.866], [1.674, -2.292, 12.722], [5.893, -7.08, 12.877], [3.885, -11.83, 13.014], [-3.351, -8.822, 12.866], [-1.289, -4.476, 12.45], [2.985, -8.905, 13.071], [5.237, -4.255, 12.928], [3.385, -6.095, 13.692], [1.124, -11.018, 13.308], [10.215, -6.163, 13.322], [7.605, -10.861, 13.25], [-0.044, -5.46, 13.284], [-2.778, -10.284, 13.774], [6.189, -5.54, 13.849], [4.252, -10.127, 13.597], [-1.112, -9.508, 14.141], [1.134, -4.579, 14.322], [8.445, -7.884, 14.31], [7.99, -5.169, 14.258], [7.849, -21.81, 16.242], [7.076, -15.834, 16.359], [13.159, -24.167, 16.221], [12.525, -18.148, 16.342], [5.183, -20.566, 16.292], [15.277, -19.362, 16.112], [10.528, -23.033, 16.287], [9.959, -17.1, 16.249], [7.444, -18.858, 16.146], [6.701, -12.999, 16.199], [12.799, -21.346, 16.378], [12.259, -15.368, 16.32], [9.564, -14.131, 16.199], [4.689, -17.668, 16.273], [14.934, -16.487, 16.418], [10.238, -20.084, 16.095], [10.55, -15.564, 18.607], [5.768, -19.084, 18.644], [16.016, -17.92, 18.633], [11.208, -21.41, 18.629], [7.798, -14.361, 18.613], [13.892, -22.606, 18.649], [13.221, -16.705, 18.681], [8.477, -20.256, 18.554], [10.219, -12.55, 18.592], [5.452, -16.103, 18.647], [15.658, -14.865, 18.64], [10.886, -18.457, 18.589], [8.146, -17.32, 18.616], [7.467, -11.413, 18.614], [13.629, -19.654, 18.607], [12.908, -13.77, 18.697], [8.487, -12.782, 20.989], [14.61, -21.028, 20.989], [13.929, -15.138, 20.989], [9.168, -18.672, 20.989], [11.208, -13.96, 20.989], [6.447, -17.494, 20.989], [16.65, -16.316, 20.989], [11.889, -19.85, 20.989], [8.827, -15.727, 20.989], [4.066, -19.261, 20.989], [14.27, -18.083, 20.989], [9.509, -21.617, 20.989], [6.788, -20.439, 20.989], [6.106, -14.549, 20.989], [12.23, -22.795, 20.989], [11.548, -16.905, 20.989], [7.808, -21.813, 23.345], [7.127, -15.923, 23.345], [13.251, -24.169, 23.345], [12.569, -18.279, 23.345], [5.087, -20.635, 23.345], [15.29, -19.457, 23.345], [10.529, -22.991, 23.345], [9.848, -17.101, 23.345], [7.468, -18.868, 23.345], [6.786, -12.978, 23.345], [12.91, -21.224, 23.345], [12.228, -15.334, 23.345], [9.507, -14.156, 23.345], [4.746, -17.69, 23.345], [14.95, -16.512, 23.345], [10.189, -20.046, 23.345]]}, "notes_on_the_results": {"warnings": ["Relaxed from where they part, the two sides would give 0.62 J/m². The work to part is less, since a side lies lower when it's relaxed as it was first made."]}, "run_times": ["search of a film's placings with PET-MAD (160 atoms): 187 s on 16 vCPUs (AMD EPYC).", "r²SCAN+rVV10 relaxation of a slab, 5 runs (64 to 160 atoms): 65 to 610 s each on 16 vCPUs (AMD EPYC).", "r²SCAN+rVV10 levels of a slab (160 atoms): 98 s on 16 vCPUs (AMD EPYC)."]}